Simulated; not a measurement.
{"formula": "Ag4IBr3", "space_group": "I-42m", "property": "effective masses", "method": {"name": "r²SCAN+rVV10 without spin–orbit coupling or phonons, as the bare bands' conductivity masses, averaged over each edge's carriers at 300 K", "program": "The DFT code and BoltzTraP2 26.3.1", "known_error": "In our tests against HSE06 with spin–orbit coupling, r²SCAN's mean masses were 8% off for the electrons of 12 semiconductors and 13% off for the holes of nine, which were mostly too light."}, "notes": ["A carrier's mass is the harmonic mean over directions.", "The distance to the next band is the least at one k-point, among the states within 0.1 eV of the edge.", "Spin–orbit coupling on its heavy atoms can change the masses markedly.", "Spin–orbit coupling splits a degenerate valence top, and can make the holes' density-of-states mass lighter.", "The remaining notes are on the crystal's structure and ground state.", "r²SCAN+rVV10 puts Cu's and Ag's filled d levels too high, so such a compound's gap is typically 1 to 2 eV too narrow, and can close.", "With spin–orbit coupling a gap in r²SCAN+rVV10 is usually too narrow, so it needn't be nearer the real one than the gap without."], "values": {"electron_mass_mₑ": 0.23, "electron_masses_by_direction_mₑ": {"in the ab plane": 0.24, "along c": 0.23}, "electron_density_of_states_mass_mₑ": 0.23, "effective_density_of_conduction_states_at_300_K_per_cm3": 2.7e+18, "conduction_bottom_at": "Γ", "distance_to_the_next_conduction_band_eV": 2.73, "hole_mass_mₑ": 1.1, "hole_masses_by_direction_mₑ": {"in the ab plane": 1.1, "along c": 1.1}, "hole_density_of_states_mass_mₑ": 2.5, "effective_density_of_valence_states_at_300_K_per_cm3": 9.7e+19, "valence_top_at": "Γ", "distance_to_the_next_valence_band_eV": 0.0}, "structure": {"cell": {"a": 6.259, "c": 12.586}, "sites": [["Ag", "8i", 0.2421, 0.2421, 0.3715], ["I", "2a", 0, 0, 0], ["Br", "2b", 0, 0, 0.5], ["Br", "4d", 0, 0.5, 0.25]], "relaxed_in": "r²SCAN+rVV10", "starting_structure": "a calculated one from the Open Quantum Materials Database"}, "ground_state": {"method": "r²SCAN+rVV10", "program": "dft", "energy_above_hull_meV_per_atom": 63, "magnetic_order": "none"}, "notes_on_the_results": {"notes": ["Two bands meet at the valence top, to within 5 meV."]}, "run_times": {"this_property": ["r²SCAN+rVV10 single point with band energies (8 atoms, 36 k-points, bands at 27 k-points): 21 s on 4 vCPUs (Intel Xeon).", "r²SCAN+rVV10 single point with band energies, 5 runs (8 atoms, 36 k-points): from 14 s (bands at 88 k-points) to 27 s (bands at 320 k-points) on 16 vCPUs (Intel Xeon), summing to 94 s.", "BoltzTraP2, band interpolation and Boltzmann transport (8 atoms, 4 bands, 450 irreducible k-points): 10 s on 4 vCPUs (AMD EPYC).", "Together these used 27 vCPU-minutes."]}}